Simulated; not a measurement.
{"formula": "PtO2", "space_group": "Pnnm", "property": "refractive index and optical absorption", "method": {"name": "r²SCAN by independent particles, moved to HSE06's gap, without excitons, local fields, phonons or spin–orbit coupling", "program": "dft", "known_error": "In our tests on 54 crystals with direct gaps over 1.2 eV, it missed the refractive index measured below the gap by 3% on average, while Abbe numbers were about a quarter too high, and absorption near the edge was often only half the measured."}, "notes": ["If p, d or f levels of Pt form a band edge, spin–orbit coupling mixes them, which can brighten a weak or forbidden transition, though not one that parity forbids.", "The onsets share the error of HSE06's gap. We have no test on such crystals, and in our tests on nine compounds of Pd, Pt or Ir without moments, none an oxide, fluoride or chloride, HSE06 missed the measured gap by 0.3 eV on average, either way.", "Coordinates of k are in the reciprocal axes of the conventional cell.", "The remaining notes are on the crystal's structure and ground state.", "The measured crystal that matches it was made under high pressure, and may be only metastable at normal pressure."], "caution": "The crystal's structure or ground state is in some doubt; see the notes after the results.", "structure": {"cell": {"a": 4.53, "b": 4.51, "c": 3.147}, "sites": [["Pt", "2a", 0, 0, 0], ["O", "4g", 0.2621, 0.3578, 0]], "relaxed_in": "r²SCAN", "starting_structure": "a measured one from the Crystallography Open Database"}, "values": {"refractive_index_at_long_wavelengths": 3.22, "electronic_permittivity": 10.4, "refractive_index_at_589_nm": 4.31, "refractive_index_at_589_nm_by_polarisation": {"along a": 4.18, "along b": 4.45, "along c": 4.3}, "birefringence_at_long_wavelengths": 0.096, "birefringence_at_589_nm": 0.268, "abbe_number": null, "onset_of_direct_absorption_at_1_per_μm_eV": 2.18, "onset_above_band_gap_eV": 0.14, "onset_of_direct_absorption_at_10_per_μm_eV": 2.24, "direct_absorption_at_589_nm_per_μm": 0, "efficiency_of_an_ideal_solar_cell_0.5_μm_thick_by_direct_absorption_percent": 17.4}, "ground_state": {"method": "r²SCAN", "program": "dft", "energy_above_hull_meV_per_atom": 0, "magnetic_order": "none"}, "notes_on_the_results": {"notes": ["Every transition is moved up by 1.09 eV, which makes the least direct gap 2.18 eV, as in HSE06. The band gap in HSE06 is 2.04 eV, and without phonons nothing is absorbed between the two.", "The transition across r²SCAN's least direct gap, at a point near k = (0.08, 0.33, 0.48), is weak: its Kane energy 2|p|²/m is 0.05 eV, as a mean over polarisations (0.02 along a, 0.00 along b and 0.14 along c). No transition at that point up to 3.0 eV higher has a mean Kane energy of 1 eV. But absorption is strong just above that gap, so the transition across the least direct gap doesn't describe the edge.", "Up to 9 eV, the mean ε₂, smoothed, has peaks of 19 at 2.5 eV, 8.0 at 4.7 eV and 11 at 6.6 eV.", "The mean index rises by 0.4314 from 656 to 486 nm, for an Abbe number of 7.7, which doesn't count, since the crystal absorbs at or near those wavelengths.", "Sunlight (AM1.5G) offers 13.6 mA/cm² above the band gap of 2.04 eV, of which a film 500 nm thick on a mirror, with no reflection at its front, absorbs 10.9. With only the radiative loss of a perfect absorber with that gap, a film's efficiency would be 17.4%.", "The remaining notes are on the crystal's structure and ground state.", "In our tests on compounds of Rh, Ir, Pd, Pt or Au with oxygen or a halogen, so narrow a gap in r²SCAN was typically 45 to 65% narrower than HSE06's, which may itself be too wide."]}, "run_times": {"this_property": ["HSE06 single point with band energies (6 atoms, 250 k-points, bands at 10 k-points): 1.8 min on 16 vCPUs (Intel Xeon).", "r²SCAN single point with independent-particle optics, 2 runs (6 atoms, 504 k-points): 8 s (1 k-point for the optics, 19 empty bands) and 2.5 min (26 empty bands) on 4 vCPUs (AMD EPYC).", "Together these used 39 vCPU-minutes."]}}